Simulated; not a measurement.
{"series": "dissociative adsorption, as the crystal changes (reaction: Si₄H₁₀(g) → Si₂H₅* + Si₂H₅*; face: (110); cover of the other sites: H; site: two bonded surface atoms)", "what_changes": "the crystal", "about": "These values are gathered from the members' own records, and the series may have further members that aren't given here. A pair of members is compared in the methods that have both. The methods disagree on it if two put it in opposite orders, each by more than any stated margin, and it's otherwise too close to tell if one is within that margin. Signs are counted likewise. A percentage is null where the mean size is within the margin. Agreement between methods doesn't show that they're right.", "quantities": [{"quantity": "the barrier from the lowest earlier minimum on the surface to the saddle, in eV", "methods_and_checks": ["Plane-wave PAW DFT on slabs in the DFT code, with no zero-point terms. A learned potential proposed the structures, r²SCAN+rVV10 converged them, and any other method is a single point on those. This sort of step missed our check against measurements. Against 3 measured activation energies of hydrides' and HCl's sticking on Si(001) and Ge(001), with zero-point terms added and the lowest of our mechanisms for each, r²SCAN+rVV10 was off by 0.33 eV on average (98% of their mean size), and too low in each. On the same structures the error was 0.26 eV (77%) in HSE06-D3(BJ), 0.21 eV (62%) in rev-vdW-DF2, 0.19 eV (57%) in RPBE. An apparent activation energy of sticking is only a rough measure of the saddle's energy from the gas. RPBE has no dispersion term, so can put a state that dispersion binds, as it does a large adsorbed molecule, far too high. The methods' agreement is therefore also counted without it. A value “on a cluster” is a hybrid's on the slab, corrected to the named method on a cluster that is cut from it, and so isn't independent of that hybrid's."], "members": [{"member": "Ge, at two bonded surface atoms (bare Ge and bare Ge)", "r²SCAN+rVV10": 0.78, "HSE06-D3(BJ)": 0.82, "rev-vdW-DF2": 0.87, "RPBE": 1.02, "ωB97M-V on a cluster": 1.04}, {"member": "Si, at two bonded surface atoms (bare Si and bare Si)", "note": "Its own record lists a doubt.", "r²SCAN+rVV10": 0.53, "CCSD(T) on a cluster": 0.7, "HSE06-D3(BJ)": 0.58, "rev-vdW-DF2": 0.55, "RPBE": 0.56, "ωB97M-V on a cluster": 0.73}], "agreement": {"margin": 0.03, "all methods but RPBE and ωB97M-V on a cluster and CCSD(T) on a cluster": {"on_each_member's_sign": {"agree": 2, "disagree": 0}, "on_each_pair's_order": {"agree": 1, "disagree": 0}}, "all methods": {"on_each_member's_sign": {"agree": 2, "disagree": 0}, "on_each_pair's_order": {"agree": 1, "disagree": 0}}, "HSE06-D3(BJ) against r²SCAN+rVV10": {"on_each_member's_sign": {"agree": 2, "disagree": 0}, "on_each_pair's_order": {"agree": 1, "disagree": 0}, "mean_difference": 0.045, "mean_absolute_difference_as_percent_of_the_mean_size": 6.9, "mean_absolute_difference_in_changes_between_members_as_percent_of_their_mean_size": 4.0}, "rev-vdW-DF2 against r²SCAN+rVV10": {"on_each_member's_sign": {"agree": 2, "disagree": 0}, "on_each_pair's_order": {"agree": 1, "disagree": 0}, "mean_difference": 0.055, "mean_absolute_difference_as_percent_of_the_mean_size": 8.4, "mean_absolute_difference_in_changes_between_members_as_percent_of_their_mean_size": 28.0}, "RPBE against r²SCAN+rVV10": {"on_each_member's_sign": {"agree": 2, "disagree": 0}, "on_each_pair's_order": {"agree": 1, "disagree": 0}, "mean_difference": 0.135, "mean_absolute_difference_as_percent_of_the_mean_size": 20.6, "mean_absolute_difference_in_changes_between_members_as_percent_of_their_mean_size": 84.0}, "ωB97M-V on a cluster against r²SCAN+rVV10": {"on_each_member's_sign": {"agree": 2, "disagree": 0}, "on_each_pair's_order": {"agree": 1, "disagree": 0}, "mean_difference": 0.23, "mean_absolute_difference_as_percent_of_the_mean_size": 35.1, "mean_absolute_difference_in_changes_between_members_as_percent_of_their_mean_size": 24.0}}}, {"quantity": "the largest rise on the whole way from the reactants to the products, any desorption included, in eV", "methods_and_checks": ["Plane-wave PAW DFT on slabs in the DFT code, with no zero-point terms. A learned potential proposed the structures, r²SCAN+rVV10 converged them, and any other method is a single point on those. This sort of step missed our check against measurements. Against 3 measured activation energies of hydrides' and HCl's sticking on Si(001) and Ge(001), with zero-point terms added and the lowest of our mechanisms for each, r²SCAN+rVV10 was off by 0.33 eV on average (98% of their mean size), and too low in each. On the same structures the error was 0.26 eV (77%) in HSE06-D3(BJ), 0.21 eV (62%) in rev-vdW-DF2, 0.19 eV (57%) in RPBE. An apparent activation energy of sticking is only a rough measure of the saddle's energy from the gas. RPBE has no dispersion term, so can put a state that dispersion binds, as it does a large adsorbed molecule, far too high. The methods' agreement is therefore also counted without it. A value “on a cluster” is a hybrid's on the slab, corrected to the named method on a cluster that is cut from it, and so isn't independent of that hybrid's."], "members": [{"member": "Ge, at two bonded surface atoms (bare Ge and bare Ge)", "r²SCAN+rVV10": 0.78, "HSE06-D3(BJ)": 0.82, "rev-vdW-DF2": 0.87, "RPBE": 1.43, "ωB97M-V on a cluster": 1.04}, {"member": "Si, at two bonded surface atoms (bare Si and bare Si)", "note": "Its own record lists a doubt.", "r²SCAN+rVV10": 0.53, "CCSD(T) on a cluster": 0.7, "HSE06-D3(BJ)": 0.58, "rev-vdW-DF2": 0.55, "RPBE": 0.94, "ωB97M-V on a cluster": 0.73}], "agreement": {"margin": 0.03, "all methods but RPBE and ωB97M-V on a cluster and CCSD(T) on a cluster": {"on_each_member's_sign": {"agree": 2, "disagree": 0}, "on_each_pair's_order": {"agree": 1, "disagree": 0}}, "all methods": {"on_each_member's_sign": {"agree": 2, "disagree": 0}, "on_each_pair's_order": {"agree": 1, "disagree": 0}}, "HSE06-D3(BJ) against r²SCAN+rVV10": {"on_each_member's_sign": {"agree": 2, "disagree": 0}, "on_each_pair's_order": {"agree": 1, "disagree": 0}, "mean_difference": 0.045, "mean_absolute_difference_as_percent_of_the_mean_size": 6.9, "mean_absolute_difference_in_changes_between_members_as_percent_of_their_mean_size": 4.0}, "rev-vdW-DF2 against r²SCAN+rVV10": {"on_each_member's_sign": {"agree": 2, "disagree": 0}, "on_each_pair's_order": {"agree": 1, "disagree": 0}, "mean_difference": 0.055, "mean_absolute_difference_as_percent_of_the_mean_size": 8.4, "mean_absolute_difference_in_changes_between_members_as_percent_of_their_mean_size": 28.0}, "RPBE against r²SCAN+rVV10": {"on_each_member's_sign": {"agree": 2, "disagree": 0}, "on_each_pair's_order": {"agree": 1, "disagree": 0}, "mean_difference": 0.53, "mean_absolute_difference_as_percent_of_the_mean_size": 80.9, "mean_absolute_difference_in_changes_between_members_as_percent_of_their_mean_size": 96.0}, "ωB97M-V on a cluster against r²SCAN+rVV10": {"on_each_member's_sign": {"agree": 2, "disagree": 0}, "on_each_pair's_order": {"agree": 1, "disagree": 0}, "mean_difference": 0.23, "mean_absolute_difference_as_percent_of_the_mean_size": 35.1, "mean_absolute_difference_in_changes_between_members_as_percent_of_their_mean_size": 24.0}}}, {"quantity": "the saddle's energy from the gas, in eV", "methods_and_checks": ["Plane-wave PAW DFT on slabs in the DFT code, with no zero-point terms. A learned potential proposed the structures, r²SCAN+rVV10 converged them, and any other method is a single point on those. This sort of step missed our check against measurements. Against 3 measured activation energies of hydrides' and HCl's sticking on Si(001) and Ge(001), with zero-point terms added and the lowest of our mechanisms for each, r²SCAN+rVV10 was off by 0.33 eV on average (98% of their mean size), and too low in each. On the same structures the error was 0.26 eV (77%) in HSE06-D3(BJ), 0.21 eV (62%) in rev-vdW-DF2, 0.19 eV (57%) in RPBE. An apparent activation energy of sticking is only a rough measure of the saddle's energy from the gas. RPBE has no dispersion term, so can put a state that dispersion binds, as it does a large adsorbed molecule, far too high. The methods' agreement is therefore also counted without it. A value “on a cluster” is a hybrid's on the slab, corrected to the named method on a cluster that is cut from it, and so isn't independent of that hybrid's."], "members": [{"member": "Ge, at two bonded surface atoms (bare Ge and bare Ge)", "r²SCAN+rVV10": 0.17, "HSE06-D3(BJ)": -0.09, "rev-vdW-DF2": 0.31, "RPBE": 1.43, "ωB97M-V on a cluster": 0.24}, {"member": "Si, at two bonded surface atoms (bare Si and bare Si)", "note": "Its own record lists a doubt.", "r²SCAN+rVV10": -0.19, "CCSD(T) on a cluster": -0.1, "HSE06-D3(BJ)": -0.43, "rev-vdW-DF2": -0.17, "RPBE": 0.94, "ωB97M-V on a cluster": -0.14}], "agreement": {"margin": 0.03, "all methods but RPBE and ωB97M-V on a cluster and CCSD(T) on a cluster": {"on_each_member's_sign": {"agree": 1, "disagree": 1}, "on_each_pair's_order": {"agree": 1, "disagree": 0}}, "all methods": {"on_each_member's_sign": {"agree": 0, "disagree": 2}, "on_each_pair's_order": {"agree": 1, "disagree": 0}}, "HSE06-D3(BJ) against r²SCAN+rVV10": {"on_each_member's_sign": {"agree": 1, "disagree": 1}, "on_each_pair's_order": {"agree": 1, "disagree": 0}, "mean_difference": -0.25, "mean_absolute_difference_as_percent_of_the_mean_size": 138.9, "mean_absolute_difference_in_changes_between_members_as_percent_of_their_mean_size": 5.6}, "rev-vdW-DF2 against r²SCAN+rVV10": {"on_each_member's_sign": {"agree": 2, "disagree": 0}, "on_each_pair's_order": {"agree": 1, "disagree": 0}, "mean_difference": 0.08, "mean_absolute_difference_as_percent_of_the_mean_size": 44.4, "mean_absolute_difference_in_changes_between_members_as_percent_of_their_mean_size": 33.3}, "RPBE against r²SCAN+rVV10": {"on_each_member's_sign": {"agree": 1, "disagree": 1}, "on_each_pair's_order": {"agree": 1, "disagree": 0}, "mean_difference": 1.19, "mean_absolute_difference_as_percent_of_the_mean_size": 663.9, "mean_absolute_difference_in_changes_between_members_as_percent_of_their_mean_size": 36.1}, "ωB97M-V on a cluster against r²SCAN+rVV10": {"on_each_member's_sign": {"agree": 2, "disagree": 0}, "on_each_pair's_order": {"agree": 1, "disagree": 0}, "mean_difference": 0.06, "mean_absolute_difference_as_percent_of_the_mean_size": 33.3, "mean_absolute_difference_in_changes_between_members_as_percent_of_their_mean_size": 5.6}}}, {"quantity": "the adsorption energy, in eV", "methods_and_checks": ["Plane-wave PAW DFT on slabs in the DFT code, with no zero-point terms. A learned potential proposed the structures, r²SCAN+rVV10 converged them, and any other method is a single point on those. This sort of step missed our check against measurements. Against 3 measured activation energies of hydrides' and HCl's sticking on Si(001) and Ge(001), with zero-point terms added and the lowest of our mechanisms for each, r²SCAN+rVV10 was off by 0.33 eV on average (98% of their mean size), and too low in each. On the same structures the error was 0.26 eV (77%) in HSE06-D3(BJ), 0.21 eV (62%) in rev-vdW-DF2, 0.19 eV (57%) in RPBE. An apparent activation energy of sticking is only a rough measure of the saddle's energy from the gas. RPBE has no dispersion term, so can put a state that dispersion binds, as it does a large adsorbed molecule, far too high. The methods' agreement is therefore also counted without it. A value “on a cluster” is a hybrid's on the slab, corrected to the named method on a cluster that is cut from it, and so isn't independent of that hybrid's."], "members": [{"member": "Ge, at two bonded surface atoms (bare Ge and bare Ge)", "r²SCAN+rVV10": -0.62, "HSE06-D3(BJ)": -0.91, "rev-vdW-DF2": -0.56, "RPBE": 0.4, "ωB97M-V on a cluster": -0.8}, {"member": "Si, at two bonded surface atoms (bare Si and bare Si)", "note": "Its own record lists a doubt.", "r²SCAN+rVV10": -0.71, "CCSD(T) on a cluster": -0.8, "HSE06-D3(BJ)": -1.01, "rev-vdW-DF2": -0.72, "RPBE": 0.38, "ωB97M-V on a cluster": -0.87}], "agreement": {"margin": 0.03, "all methods but RPBE and ωB97M-V on a cluster and CCSD(T) on a cluster": {"on_each_member's_sign": {"agree": 2, "disagree": 0}, "on_each_pair's_order": {"agree": 1, "disagree": 0}}, "all methods": {"on_each_member's_sign": {"agree": 0, "disagree": 2}, "on_each_pair's_order": {"agree": 0, "disagree": 0, "too_close_to_tell": 1}}, "HSE06-D3(BJ) against r²SCAN+rVV10": {"on_each_member's_sign": {"agree": 2, "disagree": 0}, "on_each_pair's_order": {"agree": 1, "disagree": 0}, "mean_difference": -0.295, "mean_absolute_difference_as_percent_of_the_mean_size": 44.4, "mean_absolute_difference_in_changes_between_members_as_percent_of_their_mean_size": 11.1}, "rev-vdW-DF2 against r²SCAN+rVV10": {"on_each_member's_sign": {"agree": 2, "disagree": 0}, "on_each_pair's_order": {"agree": 1, "disagree": 0}, "mean_difference": 0.025, "mean_absolute_difference_as_percent_of_the_mean_size": 5.3, "mean_absolute_difference_in_changes_between_members_as_percent_of_their_mean_size": 77.8}, "RPBE against r²SCAN+rVV10": {"on_each_member's_sign": {"agree": 0, "disagree": 2}, "on_each_pair's_order": {"agree": 0, "disagree": 0, "too_close_to_tell": 1}, "mean_difference": 1.05, "mean_absolute_difference_as_percent_of_the_mean_size": 158.6, "mean_absolute_difference_in_changes_between_members_as_percent_of_their_mean_size": 77.8}, "ωB97M-V on a cluster against r²SCAN+rVV10": {"on_each_member's_sign": {"agree": 2, "disagree": 0}, "on_each_pair's_order": {"agree": 1, "disagree": 0}, "mean_difference": -0.17, "mean_absolute_difference_as_percent_of_the_mean_size": 25.6, "mean_absolute_difference_in_changes_between_members_as_percent_of_their_mean_size": 22.2}}}, {"quantity": "the reaction energy, in eV", "methods_and_checks": ["Plane-wave PAW DFT on slabs in the DFT code, with no zero-point terms. A learned potential proposed the structures, r²SCAN+rVV10 converged them, and any other method is a single point on those. This sort of step missed our check against measurements. Against 3 measured activation energies of hydrides' and HCl's sticking on Si(001) and Ge(001), with zero-point terms added and the lowest of our mechanisms for each, r²SCAN+rVV10 was off by 0.33 eV on average (98% of their mean size), and too low in each. On the same structures the error was 0.26 eV (77%) in HSE06-D3(BJ), 0.21 eV (62%) in rev-vdW-DF2, 0.19 eV (57%) in RPBE. An apparent activation energy of sticking is only a rough measure of the saddle's energy from the gas. RPBE has no dispersion term, so can put a state that dispersion binds, as it does a large adsorbed molecule, far too high. The methods' agreement is therefore also counted without it. A value “on a cluster” is a hybrid's on the slab, corrected to the named method on a cluster that is cut from it, and so isn't independent of that hybrid's."], "members": [{"member": "Ge, at two bonded surface atoms (bare Ge and bare Ge)", "r²SCAN+rVV10": -2.06, "HSE06-D3(BJ)": -2.42, "rev-vdW-DF2": -1.65, "RPBE": -0.45, "ωB97M-V on a cluster": -2.35}, {"member": "Si, at two bonded surface atoms (bare Si and bare Si)", "note": "Its own record lists a doubt.", "r²SCAN+rVV10": -2.68, "HSE06-D3(BJ)": -2.99, "rev-vdW-DF2": -2.49, "RPBE": -1.28}], "agreement": {"margin": 0.03, "all methods but RPBE and ωB97M-V on a cluster": {"on_each_member's_sign": {"agree": 2, "disagree": 0}, "on_each_pair's_order": {"agree": 1, "disagree": 0}}, "all methods": {"on_each_member's_sign": {"agree": 2, "disagree": 0}, "on_each_pair's_order": {"agree": 1, "disagree": 0}}, "HSE06-D3(BJ) against r²SCAN+rVV10": {"on_each_member's_sign": {"agree": 2, "disagree": 0}, "on_each_pair's_order": {"agree": 1, "disagree": 0}, "mean_difference": -0.335, "mean_absolute_difference_as_percent_of_the_mean_size": 14.1, "mean_absolute_difference_in_changes_between_members_as_percent_of_their_mean_size": 8.1}, "rev-vdW-DF2 against r²SCAN+rVV10": {"on_each_member's_sign": {"agree": 2, "disagree": 0}, "on_each_pair's_order": {"agree": 1, "disagree": 0}, "mean_difference": 0.3, "mean_absolute_difference_as_percent_of_the_mean_size": 12.7, "mean_absolute_difference_in_changes_between_members_as_percent_of_their_mean_size": 35.5}, "RPBE against r²SCAN+rVV10": {"on_each_member's_sign": {"agree": 2, "disagree": 0}, "on_each_pair's_order": {"agree": 1, "disagree": 0}, "mean_difference": 1.51, "mean_absolute_difference_as_percent_of_the_mean_size": 63.5, "mean_absolute_difference_in_changes_between_members_as_percent_of_their_mean_size": 33.9}}}]}